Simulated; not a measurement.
{"formula": "Ca3BiP", "space_group": "Pmmn", "property": "band gap", "method": {"name": "HSE06, without phonons or spin–orbit coupling, but for the values that name the coupling", "program": "dft", "known_error": "In our tests on 56 compounds of Tl, Pb or Bi, HSE06 without spin–orbit coupling missed the measured gap by 0.5 eV on average, and was usually too wide."}, "notes": ["The change that spin–orbit coupling makes to the gap is from HSE06 made self-consistent with it.", "In our tests on 16 gaps under 4 eV, HSE06 with the coupling was 0.2 eV narrower than measured on average, and it can be 1 eV narrower in an ionic crystal.", "The remaining notes are on the crystal's structure and ground state.", "The ground state's two gaps alone don't show whether spin–orbit coupling has inverted the bands."], "caution": "The crystal's structure or ground state is in some doubt; see the notes after the results.", "structure": {"origin_choice": 2, "cell": {"a": 4.54, "b": 7.121, "c": 9.041}, "sites": [["Ca", "2a", 0.25, 0.25, 0.0764], ["Ca", "4e", 0.25, 0.0077, 0.6569], ["Bi", "2b", 0.25, 0.75, 0.1525], ["P", "2a", 0.25, 0.25, 0.3957]], "relaxed_in": "r²SCAN+rVV10", "starting_structure": "a calculated one from the Alexandria database"}, "values": {"band_gap_eV": 1.21, "gap_type": "direct", "valence_top_at": "Γ", "conduction_bottom_at": "Γ", "least_direct_gap_eV": 1.21, "band_gap_with_spin_orbit_eV": 0.85, "gap_type_with_spin_orbit": "indirect, but nearly direct", "least_direct_gap_with_spin_orbit_eV": 0.87}, "ground_state": {"method": "r²SCAN+rVV10", "program": "dft", "energy_above_hull_meV_per_atom": 16, "band_gap_eV": 0.98, "band_gap_with_spin_orbit_eV": 0.65, "magnetic_order": "none"}, "notes_on_the_results": {"notes": ["The remaining notes are on the crystal's structure and ground state.", "The crystal lies 16 meV per atom above another structure of this formula, one from OQMD in space group Pnma."]}, "run_times": {"this_property": ["HSE06 single point with band energies, 3 runs (10 atoms): from 12 s (18 k-points, bands at 5 k-points) to 18 s (72 k-points, bands at 5 k-points) on 16 vCPUs (AMD EPYC), summing to 46 s.", "HSE06+SOC single point with band energies (10 atoms, 45 k-points, bands at 1 k-point): 52 s on 32 vCPUs (AMD EPYC).", "Together these used 40 vCPU-minutes."]}}